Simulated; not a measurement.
{"formula": "Sc2Cu2Zn3", "space_group": "C2/m", "property": "surface energy and work function", "of": {"face": "(2 0 -1)", "terminations": ["Sc, with Sc at 0.12 Å beneath it as cut", "Zn, with Cu at 0.47 Å beneath it as cut"]}, "method": {"name": "r²SCAN on a slab", "program": "dft", "known_error": "In our r²SCAN tests, work functions were 0.2 eV too low on average and up to 0.7 (37 faces of 16 crystals), and five elements' mean surface energies within 21% of measurement; compounds' are untested."}, "notes": ["The surface stress is rough: in our test on one face of a metal, it went from 0.8 to 1.9 N/m with the mesh and the thickness.", "The cut breaks 30.8 Sc–Zn (2.90 to 3.07 Å), 15.4 Sc–Cu (2.66 to 2.78 Å) and 3.9 Zn–Zn (2.58 Å) bonds per nm², for the two new faces together.", "The slab's two sides differ, so its energy and stress are their means, and any pair of numbers is in the order of the terminations.", "The slab is bare and stoichiometric. A learned potential (PET-OMat) chose its cut and starting positions, from which r²SCAN relaxed it, with its middle held. A reconstruction may have been missed, and no other thickness was tried."], "values": {"mean_surface_energy_J_per_m2": 1.48, "work_function_eV": [3.08, 4.0], "mean_tensile_surface_stress_averaged_over_directions_N_per_m": 0.5, "outer_atoms_move_out_from_slab_middle_A": [{"Sc": -0.16}, {"Zn": -0.23}]}, "structure": {"cell": {"a": 9.038, "b": 4.129, "c": 6.35, "beta": 111.79}, "sites": [["Sc", "4i", 0.3568, 0, 0.2282], ["Cu", "4i", 0.355, 0, 0.7947], ["Zn", "2a", 0, 0, 0], ["Zn", "4i", 0.1196, 0, 0.4354]], "relaxed_in": "r²SCAN", "starting_structure": "a calculated one from the Alexandria database", "slab": {"atoms": 28, "thickness_A": 17.0, "surface_cell": {"a": 4.13, "b": 6.61, "gamma": 71.8}}}, "ground_state": {"method": "r²SCAN", "program": "dft", "energy_above_hull_meV_per_atom": 18, "magnetic_order": "none"}, "notes_on_the_results": {"notes": ["Another cut of this face gives 1.53 J/m², as the mean of its two sides."]}, "run_times": {"this_property": ["The learned potential PET-OMat, first guess at the structure, which DFT may not use (7 atoms): 9 s on 4 vCPUs (AMD EPYC).", "The learned potential PET-OMat, screening and relaxations of candidate slabs, 3 runs (at most 112 atoms): from 36 s (1 face) to 3.4 min (14 faces) on 16 vCPUs (AMD EPYC), summing to 4.8 min.", "r²SCAN relaxation in a fixed cell, 6 runs (cell with vacuum): from 60 s (21 atoms, 81 k-points, 4 steps) to 5.3 min (56 atoms, 27 k-points, 5 steps) on 16 vCPUs (Intel Xeon), summing to 13 min.", "r²SCAN single point, 11 runs: from 37 s (7 atoms, 2,156 k-points) to 3.4 min (56 atoms, 70 k-points, cell with vacuum) on 16 vCPUs (Intel Xeon), summing to 18 min.", "Together these used 9.6 vCPU-hours.", "These runs were for 6 cuts of its faces together."]}}